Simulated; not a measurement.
{"series": "the step X• + H₂ → X–H + H (X is the site's own atom), at the dangling bonds in a stack of Al₂O₃ on In-terminated InP(001)", "what_changes": "the site", "about": "These values are gathered from the members' own records, and the series may have further members that aren't given here. A pair of members is compared in the methods that have both. The methods disagree on it if two put it in opposite orders, each by more than any stated margin, and it's otherwise too close to tell if one is within that margin. Signs are counted likewise. A percentage is null where the mean size is within the margin. Agreement between methods doesn't show that they're right.", "quantities": [{"quantity": "the reaction energy between the separated reactants and products, in eV", "methods_and_checks": ["Plane-wave PAW DFT, with waves that fade out about a cutoff of 510 eV and end at 561, the one k-point (¼, ¼, ¼) and 0.01 eV of Gaussian smearing. A learned potential proposed each route, and r²SCAN and HSE06 each relaxed its ends and its elastic band, unless a member's note says otherwise. The other hybrids are single points on HSE06's path, and the other functionals on r²SCAN's. Each member has its own lowest route, so the partner atoms can differ, as well as what the series changes. A route has a start and an end. Each is this route's own local minimum, with the reactants or the products side by side, and their lowest form can lie well under it. A site alone was relaxed once from the clean stack's structure, with no search for lower forms. Against 10 measured activation energies of H₂'s reaction with dangling bonds and of the H's loss, with zero-point terms, HSE06 was 0.35 eV off on average (16% of their size). That missed our marks, but beat predicting no change between like cases. The others' mean misses were: HISS 0.36 eV (17%), r²SCAN 0.39 eV (18%). At the Si and Ge of a channel, its barriers counted from H₂ in the gas were on average 0.33 eV too low (21%), and its energies to free an H atom 0.48 eV too high (18%). Some of the measured barriers count from H₂ dissolved in the oxide, which could move that first error by 0.1 eV (6%) either way. Those are all in Si, SiGe, SiC or SiO₂, and no other material's, passivant's or step's energy was checked. On Al₂O₃ on In-terminated InP(001): The disorder of so small a cell leaves a built-in field of about 0.5 V/nm in the film, in HSE06, which shifts its levels with depth."], "members": [{"member": "a dangling bond on In, backed by two P and one O, at H114, 0.5 Å into the InP from interface 1, the upper cation-terminated (001) face of InP under Al₂O₃", "note": "In HSE06 and r²SCAN the H that is given off ends bonded to P96, and not as a free atom.", "HSE06": 1.77, "HISS": 1.67, "LC-ωPBE": 1.51, "r²SCAN": 1.87, "r²SCAN+rVV10": 1.83, "RPBE": 2.05}, {"member": "a dangling bond on In, backed by two P and one O, at H122, 0.4 Å into the InP from interface 2, the lower cation-terminated (001) face of InP under Al₂O₃", "note": "In HSE06 and r²SCAN the H that is given off ends bonded to In5, and not as a free atom. In HSE06 the program warned that an end may lie above its minimum, which would make the barrier from it too low. In HSE06 and r²SCAN an atom over 5 Å away moves by over 0.4 Å between the ends, so the energies may include a change in the stack itself. In HSE06 the end lies under 0.03 eV below the top, and so is hardly a minimum. In r²SCAN the end reacted as it relaxed, so it was relaxed again with H263–H264 held apart, at about a learned potential's distance. It is no minimum, and energies that count from it depend on that distance. In r²SCAN the program warned that the band's barrier is doubtful. In r²SCAN no point of the path is higher than its end, which stands for the top. The two paths differ in whether In5–P13 changes, so some of the functionals' spread may come from that.", "HSE06": 1.87, "HISS": 1.75, "LC-ωPBE": 1.57, "r²SCAN": 1.97, "r²SCAN+rVV10": 1.94, "RPBE": 2.18}], "agreement": {"margin": 0.05, "all methods": {"on_each_member's_sign": {"agree": 2, "disagree": 0}, "on_each_pair's_order": {"agree": 1, "disagree": 0}}, "HISS against HSE06": {"on_each_member's_sign": {"agree": 2, "disagree": 0}, "on_each_pair's_order": {"agree": 1, "disagree": 0}, "mean_difference": -0.11, "mean_absolute_difference_as_percent_of_the_mean_size": 6.0, "mean_absolute_difference_in_changes_between_members_as_percent_of_their_mean_size": 20.0}, "LC-ωPBE against HSE06": {"on_each_member's_sign": {"agree": 2, "disagree": 0}, "on_each_pair's_order": {"agree": 1, "disagree": 0}, "mean_difference": -0.28, "mean_absolute_difference_as_percent_of_the_mean_size": 15.4, "mean_absolute_difference_in_changes_between_members_as_percent_of_their_mean_size": 40.0}, "r²SCAN against HSE06": {"on_each_member's_sign": {"agree": 2, "disagree": 0}, "on_each_pair's_order": {"agree": 1, "disagree": 0}, "mean_difference": 0.1, "mean_absolute_difference_as_percent_of_the_mean_size": 5.5, "mean_absolute_difference_in_changes_between_members_as_percent_of_their_mean_size": 0.0}, "r²SCAN+rVV10 against HSE06": {"on_each_member's_sign": {"agree": 2, "disagree": 0}, "on_each_pair's_order": {"agree": 1, "disagree": 0}, "mean_difference": 0.065, "mean_absolute_difference_as_percent_of_the_mean_size": 3.6, "mean_absolute_difference_in_changes_between_members_as_percent_of_their_mean_size": 10.0}, "RPBE against HSE06": {"on_each_member's_sign": {"agree": 2, "disagree": 0}, "on_each_pair's_order": {"agree": 1, "disagree": 0}, "mean_difference": 0.295, "mean_absolute_difference_as_percent_of_the_mean_size": 16.2, "mean_absolute_difference_in_changes_between_members_as_percent_of_their_mean_size": 30.0}}}]}